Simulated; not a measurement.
{"formula": "MgZnGa", "space_group": "Amm2", "property": "relaxed structure and formation energy", "method": {"name": "r²SCAN", "program": "dft", "known_error": "On alloys and other crystals with few anions or none in our tests, it missed measured formation enthalpies by 0.05 eV per atom and volumes by 1.5% on average. Its competing phases and elements may have used any of our builds. Put on one zero, their energies agreed within 0.13 meV per atom in nine of ten, but about one magnetic run in fifty ended in another state."}, "notes": ["The hull is built from a list of measured and predicted phases of these elements, in the same method. Most of those were relaxed by a learned potential and then loosely by DFT, which in a few left the potential's cell as it was.", "The states at the Fermi level are averaged over about 0.1 eV.", "A label such as Mg1 counts that element's sites, in the structure's order.", "The formation energy is relative to hcp Mg, hcp Zn and α-Ga."], "values": {"formation_energy_eV_per_atom": -0.112, "energy_above_hull_meV_per_atom": 45, "cohesive_energy_eV_per_atom": 2.12, "band_gap_eV": 0.0, "states_at_fermi_level_per_eV_per_atom": 0.31, "unenhanced_sommerfeld_coefficient_mJ_per_K2_per_mol_of_atoms": 0.74, "density_g_per_cm3": 5.06, "volume_Å3_per_atom": 17.44, "magnetic_order": "none", "dimensions_of_bonding": 3, "is_polar": false, "nearest_neighbours_Å": {"Zn–Ga": 2.57, "Mg–Ga": 2.83}, "neighbours": {"Mg1": "5 Ga (1 at 2.83 and 4 at 2.85 Å), 6 Zn (2 at 3.03 and 4 at 3.19 Å) and 4 Mg (2 at 3.42 and 2 at 3.44 Å)", "Mg2": "5 Ga (1 at 2.83 and 4 at 2.85 Å), 6 Zn (2 at 3.00, 2 at 3.19 and 2 at 3.21 Å) and 4 Mg (1 at 3.42, 1 at 3.44 and 2 at 3.45 Å)", "Zn1": "4 Ga (2 at 2.57 and 2 at 2.61 Å), 2 Zn at 2.81 Å and 6 Mg (2 at 3.03 and 4 at 3.19 Å)", "Zn2": "4 Ga (1 at 2.57, 1 at 2.58 and 2 at 2.61 Å), 2 Zn at 2.78 and 2.81 Å and 6 Mg (2 at 3.00, 2 at 3.19 and 2 at 3.21 Å)", "Ga1": "6 Zn at 2.61 Å and 3 Mg at 2.83 Å", "Ga2": "3 Zn (2 at 2.57 and 1 at 2.58 Å) and 6 Mg at 2.85 Å"}, "shortest_distances_of_other_pairs_Å": {"Ga–Ga": 3.83}, "lowest_mixture_of_other_formulas": [{"formula": "MgGa2", "space_group": "P6_3/mmc", "share_of_atoms": 0.5, "formation_energy_eV_per_atom": -0.149, "structure_is_from": "the Materials Project"}, {"formula": "MgZn2", "space_group": "P6_3/mmc", "share_of_atoms": 0.5, "formation_energy_eV_per_atom": -0.165, "structure_is_from": "the Materials Project"}], "energy_above_that_mixture_meV_per_atom": 45}, "structure": {"cell": {"a": 4.09, "b": 11.479, "c": 6.685}, "sites": [["Mg", "2a", 0, 0, 0], ["Mg", "4d", 0, 0.2126, 0.3629], ["Zn", "2b", 0.5, 0, 0.3336], ["Zn", "4e", 0.5, 0.1213, 0.699], ["Ga", "2a", 0, 0, 0.576], ["Ga", "4e", 0.5, 0.1666, 0.0762]], "relaxed_in": "r²SCAN", "before_relaxation": {"source": "a calculated one from the Alexandria database", "space_group": "Amm2", "cell": {"a": 4.106, "b": 11.606, "c": 6.863}, "sites": [["Mg", "2a", 0, 0, 0], ["Mg", "4d", 0, 0.2109, 0.3704], ["Zn", "2b", 0.5, 0, 0.3359], ["Zn", "4e", 0.5, 0.1222, 0.7092], ["Ga", "2a", 0, 0, 0.5817], ["Ga", "4e", 0.5, 0.1666, 0.0831]]}}, "notes_on_the_results": {"notes": ["DFT reaches this structure both by itself and after a learned potential has taken the relaxation's first steps. No distortion of lower symmetry was looked for, except any that an order of spins or orbitals brings, so the crystal may be unstable against one.", "The crystal's structure is within 0.1 Å of space group P-62m.", "Another structure of this formula, one from Alexandria in space group C2/m, lies 5 meV per atom below the crystal. That structure has a formation energy of −0.118 eV per atom and 17.5 Å³ per atom, and is listed with 6 atoms in its primitive cell. On its own mesh of k-points, that structure's gap is zero in r²SCAN.", "No lower state came from starting with parallel spins."]}, "run_times": {"relaxation_and_ground_state": ["The learned potential PET-MAD, first guess at the structure, which DFT may not use (9 atoms): 15 s on 4 vCPUs (Intel Xeon).", "r²SCAN single point, 5 runs (9 atoms): from 16 s (224 k-points, light settings) to 33 s (224 k-points, spin-polarised, light settings) on 4 vCPUs (Intel Xeon), summing to 2.0 min.", "r²SCAN relaxation, 2 runs (9 atoms): 12 s (240 k-points, 8 steps) and 25 s (648 k-points, 5 steps) on 16 vCPUs (Intel Xeon).", "r²SCAN relaxation (9 atoms, 96 k-points, 5 steps): 23 s on 4 vCPUs (Intel Xeon).", "r²SCAN single point with band energies (9 atoms, 288 k-points, bands at 246 k-points): 6 s on 16 vCPUs (AMD EPYC).", "Together these used 22 vCPU-minutes."]}}